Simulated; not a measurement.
{"formula": "Li2LaPuSe4", "space_group": "P2/m", "property": "Bader charges", "method": {"name": "r²SCAN+rVV10, with Bader's analysis of the density", "program": "our DFT code", "known_error": "In our tests on over 100 crystals, our DFT code's and VASP's mean charges of an element differed by 0.01 e in the median, and by about 0.3 e at most, in perchlorates, where our DFT code's match a calculation with all the electrons."}, "notes": ["A Bader charge is not an oxidation state: in a salt it's usually smaller, and in an alloy it also counts how the atoms share the space.", "Our own script averages the atoms' charges, and gives any maximum of the density on a bond between two like atoms of a non-metal or metalloid to those atoms.", "The values leave out spin–orbit coupling.", "The remaining notes are on the crystal's structure and ground state.", "A partly filled 5f shell has several states in r²SCAN, and a calculation can end in one that is up to 0.1 eV per atom above the lowest, with another gap and another ranking of the magnetic orders.", "r²SCAN puts the filled 5f levels of plutonium too high and the empty ones too low, so the real gap may be much wider than r²SCAN's.", "With spin–orbit coupling a gap in r²SCAN+rVV10 is usually too narrow, so it needn't be nearer the real one than the gap without.", "r²SCAN+rVV10 can choose the wrong magnetic order, or give one to a crystal that really has none."], "caution": "The crystal's structure or ground state is in some doubt; see the notes after the results.", "structure": {"cell": {"a": 6.87, "b": 4.214, "c": 7.325, "beta": 110.67}, "sites": [["Li", "1a", 0, 0, 0], ["Li", "1f", 0, 0.5, 0.5], ["La", "1e", 0.5, 0.5, 0], ["Pu", "1g", 0.5, 0, 0.5], ["Se", "2m", 0.2386, 0, 0.7407], ["Se", "2n", 0.2423, 0.5, 0.2538]], "relaxed_in": "r²SCAN+rVV10", "starting_structure": "a calculated one from the Alexandria database"}, "values": {"mean_charges_e": {"Li": 0.91, "La": 1.82, "Pu": 1.72, "Se": -1.34}, "mean_basin_volumes_Å3": {"Li": 4.2, "La": 21.4, "Pu": 21.4, "Se": 36.8}}, "ground_state": {"method": "r²SCAN+rVV10", "program": "our DFT code", "energy_above_hull_meV_per_atom": 28, "magnetic_order": "antiferromagnetic", "kind_of_order_is_decided_in_this_method": false}, "notes_on_the_results": {"notes": ["The remaining notes are on the crystal's structure and ground state.", "The ground state's moments on plutonium are the spins alone, without the orbital moments that spin–orbit coupling brings. The real moments on plutonium, and their order, may be quite different, or they may vanish.", "The magnetic order is undecided, since the lowest states are too close to rank with confidence.", "The gap depends on the order: in r²SCAN+rVV10 and on the same k-points, another state, with a net moment of 5.0 μB per formula unit, has a gap that is 0.18 eV narrower."]}, "run_times": {"this_property": ["Our DFT code, r²SCAN+rVV10 single point with Bader charges (16 atoms, 100 k-points, spin-polarised): 82 s on 16 vCPUs (Intel Xeon)."]}}